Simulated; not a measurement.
{"formula": "LaAu2GaAl", "space_group": "P4/nmm", "property": "Mössbauer parameters", "of": {"nucleus": "197Au"}, "method": {"name": "r²SCAN", "program": "dft", "known_error": "Those of linear gold(I) were 11 to 38% too small, and those of square-planar gold(III) up to 1.9 mm/s off, most of all where the measured one is near zero."}, "notes": ["Spin–orbit coupling is left out, which can move the gradients at and beside Au. In our tests it moved some heavy elements' by next to nothing, and Bi's in Bi₂Se₃ by over half.", "The line was fitted to shifts from −1.47 to +2.45 mm/s, so one outside that range may be further off."], "caution": "Some of these results are doubtful; see the notes after them.", "values": {"sites": {"Au1": {"isomer_shift_mm_per_s": null, "quadrupole_splitting_mm_per_s": -0.96, "Vzz_1e21_V_per_m2": -9.09, "asymmetry": 0, "Vzz_axis": "along c"}, "Au2": {"isomer_shift_mm_per_s": null, "quadrupole_splitting_mm_per_s": 0.27, "Vzz_1e21_V_per_m2": 2.55, "asymmetry": 0, "Vzz_axis": "along c (towards a neighbouring Al)"}}}, "structure": {"origin_choice": 2, "cell": {"a": 4.479, "c": 10.379}, "sites": [["La", "2c", 0.25, 0.25, 0.2552], ["Au", "2a", 0.75, 0.25, 0], ["Au", "2c", 0.25, 0.25, 0.6321], ["Ga", "2b", 0.75, 0.25, 0.5], ["Al", "2c", 0.25, 0.25, 0.8744]], "relaxed_in": "r²SCAN", "starting_structure": "a calculated one from the Open Quantum Materials Database"}, "ground_state": {"method": "r²SCAN", "program": "dft", "energy_above_hull_meV_per_atom": 10, "magnetic_order": "none"}, "notes_on_the_results": {"notes": ["The parameters are for atoms at rest. Velocities are for the γ ray of 77.3 keV. The splitting has the sign of eQVzz, for the ground level's tabulated quadrupole moment Q of +547 mb (Stone, IAEA, INDC(NDS)-0833, 2021). A site's number counts its element's sites in the structure's order.", "At Au1 the isomer shift comes out as +4.28 mm/s.", "At Au2 the isomer shift comes out as +4.79 mm/s.", "At Au2, a coarser mesh of k-points changes the quadrupole splitting by 0.04 mm/s.", "By Löwdin's projections in the DFT code, Au1's d orbitals hold 9.59 electrons, and dxy + dx²−y² − (dxz + dyz)/2 − dz² is +0.01, with z along the axis of Vzz; Au2's d orbitals hold 9.51 electrons, and dxy + dx²−y² − (dxz + dyz)/2 − dz² is −0.01, with z along the axis of Vzz. These counts move charge from anions to cations, so they compare only between sites with like neighbours, and to about 0.03 electron. A positive imbalance makes Vzz more positive, but uneven p orbitals, which aren't counted, often outweigh it.", "The isomer shift is against a source in Pt, from the density at the nucleus by a straight line that is fitted to the measured shifts of 12 sites. It misses those by nearly a fifth of their range, so the shift isn't given as a value.", "The remaining notes are on the crystal's structure and ground state.", "The crystal lies 10 meV per atom above another structure of this formula, one from OQMD in space group P4/nmm too but with its atoms arranged differently."]}, "run_times": {"this_property": ["r²SCAN single point with electric field gradients (10 atoms, 1,960 k-points): 2.2 min on 4 vCPUs (Intel Xeon).", "r²SCAN single point with electric field gradients on a coarser k-mesh as a check (10 atoms, 864 k-points): 38 s on 4 vCPUs (Intel Xeon).", "r²SCAN single point (10 atoms, 432 k-points): 20 s on 4 vCPUs (AMD EPYC).", "Together these used 13 vCPU-minutes."]}}